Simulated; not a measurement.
{"formula": "CoPt4Cu5", "space_group": "P-1", "property": "magnetic ground state among collinear orders", "method": {"name": "r²SCAN", "program": "dft", "known_error": "On metals of V to Ni other than oxides and halides in our tests, it told rightly whether a magnet has a net moment or is an antiferromagnet in 82 of 96, made strong magnets' net moments 14% too large on average, and gave moments to 13 of 22 that have no magnetic order. Its competing phases and elements may have used any of our builds. Put on one zero, their energies agreed within 0.13 meV per atom in nine of ten, but about one magnetic run in fifty ended in another state."}, "notes": ["The moments are spins alone, and a site's is that within a sphere whose radius is about 0.4 of its atom's shortest bond.", "A label such as Pt1 counts that element's sites, in the structure's order.", "The values with spin–orbit coupling rest on a further run, with no atom moved and the spins started along c. All the others leave it out.", "Moments that are too large can reverse the polarisation's sign, as they do in iron.", "r²SCAN puts the magnetic metals Cr, Fe and Co too low in energy beside many of their compounds, so one that has been made can seem unstable, most of all where that element is among its competing phases.", "In our tests r²SCAN made most magnetic metals' net moments too large, a few by over half. A weak moment can be several times too large, and even a large one may not be real."], "caution": "Some of these results are doubtful; see the notes after them.", "structure": {"cell": {"a": 4.466, "b": 5.244, "c": 6.088, "alpha": 76.49, "beta": 74.01, "gamma": 77.46}, "sites": [["Co", "1a", 0, 0, 0], ["Pt", "2i", 0.1892, 0.2982, 0.6075], ["Pt", "2i", 0.3934, 0.1035, 0.1972], ["Cu", "1c", 0, 0.5, 0], ["Cu", "2i", 0.2057, 0.7921, 0.6044], ["Cu", "2i", 0.4069, 0.5947, 0.1973]], "relaxed_in": "r²SCAN", "starting_structure": "a calculated one from the Alexandria database"}, "values": {"magnetic_order": "ferromagnetic", "kind_of_order_is_decided_in_this_method": true, "net_moment_μB_per_formula_unit": 2.82, "magnetisation_T": 0.25, "site_moments_μB": {"Co": 2.27, "Pt1": 0.13, "Pt2": 0.15}, "spin_polarisation_at_fermi_level_percent": -29, "with_spin_orbit": {"sizes_of_spin_moments_μB": {"Co": 2.25}, "net_spin_moment_μB_per_formula_unit": 2.75}, "without_it_on_the_same_k_points": {"sizes_of_spin_moments_μB": {"Co": 2.27}, "net_spin_moment_μB_per_formula_unit": 2.79}, "list_of_orders": [{"order": "parallel spins", "energy_meV_per_magnetic_atom": 0}, {"order": "spins opposed in none of the Co–Co pairs at 4.47 Å, all at 5.24 Å and all at 6.09 Å", "energy_meV_per_magnetic_atom": 5.1}, {"order": "spins opposed in none of the Co–Co pairs at 4.47 Å, all at 5.24 Å and none at 6.09 Å", "energy_meV_per_magnetic_atom": 11.0}, {"order": "spins opposed in none of the Co–Co pairs at 4.47 Å, all at 5.24 Å and half at 6.09 Å", "energy_meV_per_magnetic_atom": 11.9}, {"order": "spins opposed in all of the Co–Co pairs at 4.47 Å, all at 5.24 Å and all at 6.09 Å", "energy_meV_per_magnetic_atom": 35}]}, "ground_state": {"method": "r²SCAN", "program": "dft", "energy_above_hull_meV_per_atom": 28}, "notes_on_the_results": {"notes": ["By their coarse meshes of k-points, the list's energies can be several meV off.", "The polarisation is averaged over about 0.1 eV, and is negative since it favours the minority spin.", "This is the lowest state found from ten collinear starts. The list's distances and energies, per Co, are from rougher runs with fewer k-points, on the structure relaxed from parallel spins. With the two compared states relaxed and with the full k-points, the best other state lies 7.7 meV per Co higher. The list leaves out further states, from +25 up."]}}